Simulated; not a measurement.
{"formula": "RbZr2(PO4)3", "space_group": "R-3c", "property": "point defect", "of": {"defect": "interstitial O"}, "method": {"name": "HSE06 supercell at one k-point, with the atoms held where r²SCAN left them after a search in PBEsol, and corrected for its size", "program": "VASP 6.6.1, with our DFT code for the band gap and the permittivities, and pydefect 0.10.1 for the correction"}, "notes": ["Charges from +2 to −2 were calculated, in a supercell of 108 atoms whose images lie 9.6 Å apart. There, at one mean-value k-point, away from Γ, VASP relaxed 17 defect structures with PBEsol, and then, with r²SCAN, the best at each charge that the defect held. A relaxation stops, often at its first step in the second functional, once it is predicted to gain under 4 meV more in the first or 8 meV in the second, and that gain is counted. One that runs out of steps may have up to 50 meV left. The size correction (after Kumagai and Oba) uses a static permittivity of 9.5 to 9.7 by axis.", "Each charge's spin was chosen at a k-point that splits degenerate levels, and in PBEsol unless another came close there, so a higher one may be the true one. Only its likeliest places were calculated, so a lower one may have been missed. Only the nearest neighbours are listed, so longer bonds may be left out.", "The remaining notes are on the crystal's structure and ground state.", "The gap in r²SCAN is typically 20 to 30% too narrow, by our tests."], "caution": "Some of these results are doubtful; see the notes after them.", "values": {"host_band_gap_eV": 6.33, "stable_charges": [1, 0, -1, -2], "transition_levels": [{"charges": "+1/0", "above_valence_band_eV": 1.17, "below_conduction_band_eV": 5.16}, {"charges": "0/-1", "above_valence_band_eV": 3.02, "below_conduction_band_eV": 3.3}, {"charges": "-1/-2", "above_valence_band_eV": 3.8, "below_conduction_band_eV": 2.53}]}, "structure": {"cell": {"a": 8.707, "c": 24.529}, "sites": [["Rb", "6b", 0, 0, 0], ["Zr", "12c", 0, 0, 0.1511], ["P", "18e", 0.2848, 0, 0.25], ["O", "36f", 0.0262, 0.2017, 0.9004], ["O", "36f", 0.0548, 0.2143, 0.2009]], "relaxed_in": "r²SCAN", "starting_structure": "a calculated one from the Materials Cloud three-dimensional crystals database, as copied in the data set Massive Atomic Diversity"}, "ground_state": {"method": "r²SCAN", "program": "our DFT code", "energy_above_hull_meV_per_atom": 0, "magnetic_order": "none"}, "notes_on_the_results": {"notes": ["VASP then ran HSE06 on four of the defect's structures and on the perfect cell, with the atoms held. Those are the states that were stable in r²SCAN or might become so, and the hybrid hasn't tested any other charge. The valence-band top is the perfect cell's highest level, moved by r²SCAN's step from its k-point to the true top, and the gap of 6.3 eV is HSE06's by our DFT code.", "As the Fermi level rises through the gap, the defect's charge goes from +1 to 0, then −1, then −2. (+1/0) lies 1.17 eV above the valence-band top and 5.16 eV below the conduction-band bottom. (0/−1) lies 3.02 eV above the valence-band top and 3.30 eV below the conduction-band bottom. (−1/−2) lies 3.80 eV above the valence-band top and 2.53 eV below the conduction-band bottom.", "Counting from the valence-band top, the study from r²SCAN's energies, in the same gap, has (+1/0) at 1.18 eV; (0/−1) at 2.82 eV; (−1/−2) at 3.69 eV.", "At a charge of −2, it has 1 Zr at 1.81 Å, and 2 O atoms have moved 0.6 to 0.8 Å away from it. At a charge of −1, with one unpaired electron and 80% of the atoms' spin on one O, it has 1 Zr at 2.02 Å and 2 O at 2.22 to 2.43 Å. At a charge of 0, it has 1 O at 1.50 Å. At a charge of +1, with one unpaired electron and 67% of the atoms' spin on one O, it has 1 O at 1.38 Å.", "At a charge of +1, HSE06 leaves a force of 1.5 eV/Å, net of any in the perfect cell, on an atom, so that state might gain up to some tenths of an eV by relaxing.", "HSE06 often makes so wide a gap too narrow, by a few tenths of an eV or, in the widest, by over 2 eV, so levels may lie further from one edge or both than is given, and one just inside the true gap may be missed."], "on_the_method": {"known_error": "This sort of defect wasn't checked systematically, but donors' levels deeper than 0.1 eV were 0.3 eV from measured ones on average, and anion vacancies' 0.5 eV."}}, "run_times": {"this_property": ["Our DFT code, r²SCAN single point (36 atoms, 25 k-points): 17 s on 4 vCPUs (Intel Xeon).", "Our DFT code, HSE06 single point with band energies (36 atoms, 16 k-points, bands at 2 k-points): 89 s on 16 vCPUs (AMD EPYC).", "Our DFT code, r²SCAN single point with band energies (36 atoms, 50 k-points, bands at 4 k-points): 13 s on 16 vCPUs (Intel Xeon).", "Our DFT code, r²SCAN DFPT Γ-point phonons, permittivity and Born charges with their ground state (36 atoms, 25 k-points, further k-points of its own for the field's response): 81 s on 16 vCPUs (AMD EPYC).", "pydefect, finite-size charge corrections, 19 runs: 2 to 4 s each on 4 vCPUs, summing to 55 s.", "Its runs, timed or not, include those on the perfect crystal, and the semilocal search for the defect's structures."]}}